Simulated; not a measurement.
{"material": "amorphous SiO₂/largely crystalline HfO₂ with an oxide layer of 75% Ge and 25% Ta", "family": "dipole layers between amorphous silica and largely crystalline hafnia", "design": {"dopant": "Ta", "codopant": "Ge", "share": 75}, "added_cations_1e14_per_cm2": {"Ge": 5.44, "Ta": 1.81}, "method": "Learned potentials made this structure. NEP89 quenched the two films, and PET-MAD relaxed them, and then, with every mass set to 25 u, melted the middle of the stack at 5000 K, held it at 3200 K for 4.5 ps, cooled it to 1400 K in 9 ps and then to 100 K, and relaxed it. r²SCAN at 500 eV (PAW, Γ point, dipole correction) then relaxed it for up to 12 steps, towards 0.12 eV/Å. Atoms tagged 0 stayed where the potentials put them, and those tagged 2 moved as one body. The undoped stacks' and crystalline oxides' values were calculated beforehand in the DFT code, with the same PAW files. A threshold shift is the vacuum step of a blank, which is the same stack with a layer of HfO₂, less this stack's.", "check_against_measurements": "This method missed its check: for six elements, differences between mean shifts were 0.32 V off, where 0.25 was allowed and predicting no change gives 0.44. That supports a large change's direction, and not its size. The other quantities are unchecked. No measured shift was compared for Ge.", "limits": "There is no silicon channel, gate metal or fixed charge, and the layer was put at the interface by hand. The potentials have no explicit long-range electrostatics. PET-MAD's energies favour large dipoles more than r²SCAN's do, so it probably exaggerates differences between layers. The slab's free faces can set its gap. The melt's height is fixed by an assumed volume for each oxide, which the added thickness mostly repeats.", "note": "This is one small glass. Its step scatters from glass to glass by 0.6 to 1.2 V, depending on the layer, so only the mean of many is a prediction. A state's shares are as the DFT code divides it among the atoms, and another division would give other shares.", "zero_of_the_shifts": "The blank only adds HfO₂ to HfO₂, which should shift nothing, yet its vacuum step lies 0.26 ± 0.05 V from that of the stack with no layer, for an unknown cause. So the zero of these shifts is unsure by about that much, and those from the blank were mostly more negative than the measured ones. This layer's mean shift is negative from the blank and positive from the stack with no layer, so the calculation doesn't show which way it moves a threshold.", "threshold_shift_of_all_cells_V": {"mean": -0.209, "standard_error": 0.072, "cells": 126, "mean_from_the_stack_with_no_layer": 0.06}, "r2SCAN": {"vacuum_step_hafnia_less_silica_eV": -2.267, "slab_gap_eV": 3.928, "highest_filled_state_shares": {"O": 0.96, "Si": 0.0, "Hf": 0.01, "Ge": 0.02, "Ta": 0.01}, "lowest_empty_state_shares": {"O": 0.4, "Si": 0.0, "Hf": 0.6, "Ge": 0.01, "Ta": 0.0}, "threshold_shift_V": 0.622, "largest_force_left_eV_per_angstrom": 0.039, "dopants": {"Ge": {"effective_coordination_number": 4.07, "oxygen_bond_angstrom": 1.765, "share_of_its_oxygens_on_Si": 0.27, "share_of_its_oxygens_on_Hf": 0.45}, "Ta": {"effective_coordination_number": 4.81, "oxygen_bond_angstrom": 1.909, "share_of_its_oxygens_on_Si": 0.1, "share_of_its_oxygens_on_Hf": 0.5}}, "Si_O_Si_bridges": 43, "oxygens_on_one_Si": 10, "O_O_bonds": 0}, "structure_from_the_learned_potentials": {"cell_angstrom": [10.5, 10.5, 29.0], "elements": "O O O O O O Si Si Si O O O Si O Si Si Si Si O O O O O Si O O O Si O O Si O O O Si O O O Si O O Si O O O O O Si Si O Si O O O O O Si O O Si O Si O Si Si Si O O Si O O O O Hf Hf O Hf Hf O O Hf O O O Hf O O O O O O O Hf O Hf O O O O O Hf Hf O O O Hf Hf Hf O Hf O Hf O O O Hf O Hf O O O O O Hf O O O O O Hf O O Hf O Hf O O O Hf O O Hf Hf O O O Ge Ta O O O Ge Ge O O Ge O O O Ge O O O O O Ge O O Ta", "tags": "1100110000001101000110000111010110110110110000010000101110000101010101111222211212222121212221212122212221121111211212122121111222121111111122121111111111111111111111111", "positions_angstrom": [[4.421, 4.812, 12.257], [3.857, 8.069, 10.318], [2.245, 6.961, 5.959], [9.739, 0.756, 5.172], [0.807, 1.461, 11.098], [7.034, 10.073, 10.319], [4.377, 3.445, 6.74], [8.325, 4.834, 6.521], [2.793, 5.748, 6.887], [3.972, 4.904, 6.108], [1.731, 2.239, 8.81], [9.006, 8.667, 5.5], [4.301, 3.182, 12.096], [3.843, 2.587, 13.554], [6.05, 4.673, 8.748], [8.061, 0.131, 11.509], [5.438, 9.182, 6.577], [8.047, 7.608, 6.297], [8.058, 1.578, 6.943], [3.079, 2.884, 11.022], [4.412, 0.084, 10.257], [2.16, 9.079, 7.71], [0.265, 2.458, 6.749], [9.608, 6.411, 8.532], [4.755, 3.789, 8.301], [7.009, 3.769, 9.666], [4.421, 9.388, 12.572], [0.63, 10.37, 11.099], [3.973, 8.956, 5.901], [8.407, 4.118, 11.704], [6.451, 1.424, 6.821], [8.108, 1.704, 11.147], [2.842, 7.087, 12.875], [10.213, 9.863, 7.379], [9.766, 4.943, 11.377], [0.527, 3.977, 10.822], [1.187, 9.284, 5.302], [5.411, 5.944, 9.568], [1.013, 2.132, 16.4], [9.506, 5.06, 7.633], [9.513, 5.994, 10.116], [2.974, 5.599, 12.264], [5.422, 9.258, 8.22], [1.712, 4.614, 7.359], [3.032, 2.526, 6.627], [6.487, 8.022, 6.17], [5.645, 2.652, 6.109], [3.878, 6.569, 9.705], [9.346, 2.083, 6.083], [3.34, 6.514, 8.2], [2.411, 8.58, 6.174], [6.914, 4.845, 7.367], [3.792, 1.144, 18.658], [8.411, 7.38, 7.906], [0.487, 9.594, 9.727], [9.618, 10.105, 11.683], [1.554, 2.722, 10.423], [0.404, 7.352, 8.303], [8.251, 6.157, 5.584], [1.647, 2.975, 7.381], [6.047, 0.08, 6.017], [3.634, 9.455, 11.15], [5.942, 1.275, 8.354], [7.3, 3.101, 11.105], [10.173, 9.781, 5.758], [5.748, 10.434, 9.316], [8.738, 3.546, 5.599], [5.822, 2.744, 11.728], [0.667, 8.96, 8.323], [1.664, 0.674, 16.092], [2.087, 9.79, 11.592], [7.53, 10.322, 13.037], [3.846, 6.708, 18.112], [2.132, 4.415, 22.295], [9.13, 4.409, 22.301], [0.381, 0.274, 22.004], [0.386, 6.999, 23.397], [7.466, 7.749, 19.784], [5.55, 6.93, 19.913], [7.384, 5.524, 22.017], [8.729, 10.362, 18.264], [7.384, 0.275, 22.01], [5.635, 5.855, 23.828], [0.365, 2.995, 21.813], [3.882, 1.746, 23.396], [1.844, 5.893, 16.477], [2.131, 0.606, 23.814], [5.765, 4.152, 19.923], [5.629, 3.043, 23.781], [2.192, 3.796, 20.143], [2.141, 8.299, 23.76], [3.9, 8.248, 21.808], [0.377, 1.747, 23.396], [4.338, 4.934, 15.022], [3.89, 7.001, 23.396], [3.919, 4.144, 18.138], [9.136, 8.296, 23.774], [9.046, 9.32, 20.171], [2.136, 5.859, 23.82], [2.124, 3.045, 23.763], [5.636, 9.66, 22.292], [0.351, 8.192, 19.631], [9.132, 0.601, 23.821], [3.885, 0.275, 22.002], [5.64, 8.297, 23.771], [9.232, 5.472, 18.32], [8.166, 3.473, 15.91], [5.635, 4.41, 22.304], [2.228, 9.42, 20.022], [5.528, 5.576, 18.172], [1.973, 6.815, 19.739], [7.454, 2.691, 19.653], [5.627, 0.6, 23.819], [9.167, 1.544, 19.561], [9.327, 6.783, 19.954], [7.38, 1.747, 23.403], [5.475, 9.489, 20.156], [9.131, 9.66, 22.294], [8.18, 3.577, 17.956], [9.139, 5.853, 23.825], [3.89, 2.996, 21.815], [4.382, 9.363, 17.909], [3.888, 5.523, 22.012], [2.289, 5.346, 18.311], [7.415, 6.185, 18.46], [6.898, 1.022, 18.241], [0.111, 7.515, 14.884], [9.123, 3.044, 23.779], [7.378, 2.994, 21.818], [2.134, 9.664, 22.288], [0.206, 9.905, 18.418], [0.382, 5.521, 22.011], [3.823, 8.002, 19.667], [0.452, 4.421, 18.386], [4.059, 2.911, 19.718], [1.968, 8.575, 17.164], [5.666, 1.67, 20.21], [7.397, 8.929, 18.241], [0.241, 2.912, 19.684], [7.827, 6.876, 14.594], [0.38, 8.246, 21.811], [7.388, 7.0, 23.403], [2.095, 10.421, 17.872], [7.39, 8.245, 21.813], [6.441, 4.641, 16.567], [7.285, 4.329, 14.242], [9.43, 6.247, 14.456], [6.185, 5.691, 14.877], [3.609, 8.463, 15.213], [2.058, 3.253, 15.823], [2.79, 5.764, 10.642], [4.894, 8.523, 16.398], [0.965, 7.38, 16.39], [8.78, 10.162, 16.182], [10.323, 7.189, 17.775], [4.114, 8.02, 13.598], [5.509, 7.028, 13.654], [9.09, 4.113, 20.177], [7.235, 1.775, 15.214], [3.062, 3.863, 14.53], [9.386, 5.162, 15.94], [5.933, 9.732, 15.635], [9.994, 5.732, 12.816], [1.185, 1.952, 18.109], [2.069, 4.66, 13.263], [5.406, 0.317, 18.984], [5.752, 7.017, 16.494], [9.975, 2.413, 16.04], [7.46, 0.008, 14.943]]}, "structure_after_r2SCAN": {"cell_angstrom": [10.5, 10.5, 29.0], "elements": "O O O O O O Si Si Si O O O Si O Si Si Si Si O O O O O Si O O O Si O O Si O O O Si O O O Si O O Si O O O O O Si Si O Si O O O O O Si O O Si O Si O Si Si Si O O Si O O O O Hf Hf O Hf Hf O O Hf O O O Hf O O O O O O O Hf O Hf O O O O O Hf Hf O O O Hf Hf Hf O Hf O Hf O O O Hf O Hf O O O O O Hf O O O O O Hf O O Hf O Hf O O O Hf O O Hf Hf O O O Ge Ta O O O Ge Ge O O Ge O O O Ge O O O O O Ge O O Ta", "tags": "1100110000001101000110000111010110110110110000010000101110000101010101111222211212222121212221212122212221121111211212122121111222121111111122121111111111111111111111111", "positions_angstrom": [[4.569, 4.723, 12.123], [3.886, 8.061, 10.29], [2.245, 6.961, 5.959], [9.739, 0.756, 5.172], [0.918, 1.449, 11.146], [7.083, 10.03, 10.238], [4.377, 3.445, 6.74], [8.325, 4.834, 6.521], [2.793, 5.748, 6.887], [3.972, 4.904, 6.108], [1.731, 2.239, 8.81], [9.006, 8.667, 5.5], [4.454, 3.09, 11.994], [4.052, 2.526, 13.476], [6.05, 4.673, 8.748], [8.149, 0.098, 11.374], [5.438, 9.182, 6.577], [8.047, 7.608, 6.297], [8.058, 1.578, 6.943], [3.2, 2.807, 10.963], [4.444, 0.097, 10.241], [2.16, 9.079, 7.71], [0.265, 2.458, 6.749], [9.608, 6.411, 8.532], [4.755, 3.789, 8.301], [7.048, 3.788, 9.633], [4.556, 9.352, 12.492], [0.722, 10.361, 11.103], [3.973, 8.956, 5.901], [8.569, 4.024, 11.6], [6.451, 1.424, 6.821], [8.241, 1.651, 10.948], [3.061, 6.989, 12.837], [10.213, 9.863, 7.379], [9.898, 4.887, 11.287], [0.667, 3.963, 10.754], [1.187, 9.284, 5.302], [5.446, 5.962, 9.549], [1.337, 2.046, 16.165], [9.506, 5.06, 7.633], [9.563, 5.977, 10.098], [3.124, 5.512, 12.196], [5.422, 9.258, 8.22], [1.712, 4.614, 7.359], [3.032, 2.526, 6.627], [6.487, 8.022, 6.17], [5.645, 2.652, 6.109], [3.914, 6.568, 9.679], [9.346, 2.083, 6.083], [3.34, 6.514, 8.2], [2.411, 8.58, 6.174], [6.914, 4.845, 7.367], [4.126, 1.046, 18.414], [8.411, 7.38, 7.906], [0.577, 9.643, 9.706], [9.696, 10.077, 11.64], [1.655, 2.684, 10.409], [0.404, 7.352, 8.303], [8.251, 6.157, 5.584], [1.647, 2.975, 7.381], [6.047, 0.08, 6.017], [3.692, 9.446, 11.12], [5.942, 1.275, 8.354], [7.43, 3.045, 11.002], [10.173, 9.781, 5.758], [5.77, 10.43, 9.294], [8.738, 3.546, 5.599], [5.978, 2.636, 11.654], [0.667, 8.96, 8.323], [1.997, 0.597, 15.828], [2.158, 9.749, 11.608], [7.594, 10.326, 12.889], [4.2, 6.608, 17.814], [2.503, 4.3, 22.012], [9.5, 4.294, 22.018], [0.751, 0.158, 21.72], [0.756, 6.883, 23.114], [7.841, 7.631, 19.512], [5.893, 6.837, 19.625], [7.754, 5.409, 21.733], [9.081, 10.257, 18.001], [7.754, 0.16, 21.727], [6.006, 5.74, 23.544], [0.736, 2.88, 21.529], [4.252, 1.63, 23.113], [2.193, 5.824, 16.167], [2.501, 0.49, 23.53], [6.125, 4.048, 19.659], [6.0, 2.928, 23.498], [2.555, 3.688, 19.862], [2.511, 8.183, 23.476], [4.27, 8.132, 21.525], [0.747, 1.632, 23.112], [4.655, 4.908, 14.866], [4.261, 6.885, 23.113], [4.288, 4.044, 17.868], [9.507, 8.181, 23.49], [9.408, 9.209, 19.898], [2.507, 5.744, 23.536], [2.495, 2.93, 23.479], [6.006, 9.545, 22.009], [0.72, 8.084, 19.344], [9.503, 0.485, 23.538], [4.256, 0.16, 21.718], [6.011, 8.182, 23.488], [9.599, 5.385, 18.017], [8.497, 3.406, 15.649], [6.006, 4.294, 22.021], [2.585, 9.321, 19.764], [5.882, 5.47, 17.92], [2.335, 6.7, 19.441], [7.817, 2.585, 19.375], [5.998, 0.485, 23.536], [9.517, 1.44, 19.296], [9.711, 6.682, 19.673], [7.75, 1.631, 23.12], [5.857, 9.389, 19.894], [9.502, 9.544, 22.011], [8.546, 3.458, 17.68], [9.509, 5.738, 23.542], [4.26, 2.881, 21.532], [4.723, 9.262, 17.704], [4.258, 5.407, 21.728], [2.648, 5.235, 17.986], [7.774, 6.04, 18.247], [7.241, 0.894, 17.979], [0.42, 7.503, 14.661], [9.494, 2.928, 23.496], [7.748, 2.878, 21.535], [2.504, 9.549, 22.005], [0.556, 9.81, 18.15], [0.753, 5.406, 21.727], [4.166, 7.888, 19.39], [0.811, 4.329, 18.125], [4.417, 2.817, 19.444], [2.323, 8.48, 16.965], [6.024, 1.573, 19.945], [7.78, 8.794, 17.962], [0.584, 2.822, 19.418], [8.122, 6.882, 14.428], [0.75, 8.131, 21.528], [7.759, 6.885, 23.12], [2.435, 10.341, 17.604], [7.76, 8.13, 21.53], [6.801, 4.556, 16.318], [7.624, 4.314, 14.006], [9.716, 6.24, 14.299], [6.512, 5.654, 14.655], [3.931, 8.328, 15.074], [2.423, 3.208, 15.778], [2.856, 5.719, 10.604], [5.237, 8.421, 16.213], [1.336, 7.324, 16.121], [9.109, 10.134, 15.922], [10.695, 7.099, 17.498], [4.383, 7.92, 13.439], [5.805, 6.961, 13.41], [9.443, 4.003, 19.903], [7.47, 1.753, 15.064], [3.351, 3.842, 14.442], [9.702, 5.138, 15.753], [6.209, 9.69, 15.492], [10.211, 5.659, 12.7], [1.482, 1.831, 17.86], [2.261, 4.581, 13.229], [5.746, 0.22, 18.736], [6.148, 6.949, 16.288], [10.326, 2.366, 15.736], [7.704, -0.012, 14.778]]}, "run_times": ["melt and quench of 2 cells with the learned potential PET-MAD, 64 runs (169 atoms): 2,138 to 6,758 s each on 4 vCPUs (AMD EPYC, Intel Xeon).", "r²SCAN relaxation, 127 runs (169 atoms): 109 to 902 s each on 16 vCPUs (AMD EPYC, Intel Xeon).", "HSE06 single point, 4 runs (169 atoms): 449 to 876 s each on 16 vCPUs (AMD EPYC, Intel Xeon)."]}